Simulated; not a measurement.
{"film": "amorphous In–Al–Zn oxide (In:Al:Zn = 3:1:2)", "defect": "one added H", "series": "Added H atoms in amorphous In–Al–Zn oxide (In:Al:Zn = 3:1:2), from site to site", "method": "Plane-wave PAW DFT in our DFT code, at the one k-point (¼, ¼, ¼) and at the film's own fixed lattice. r²SCAN found the structures, with the middle of a smooth cutoff at 330 eV in the searches and then at 540 eV. HSE06, DD-PBE0 and HISS are single points at those structures, at 510 eV. DD-PBE0 has 1/ε∞ = 0.274 of exact exchange, by the film's calculated ε∞, and HISS is a double range-separated hybrid. An even number of electrons was relaxed without spin, and then tested for a lower magnetic state in r²SCAN, but in the hybrids only at saddles with a narrow gap. \"HSE06, relaxed\" is no single point, but has each structure converged again in HSE06. At each charge DFT relaxed starting structures about the site, and for a full shell that stayed there a learned potential proposed more. The lowest form at the site was taken, which needn't be the lowest in the cell. Where hops were searched, it then settled, step by step, into any lower minimum that it reaches with its electrons kept, either over less than 0.2 eV or, if that minimum is no hop away, by a way no higher than its lowest hop. Values are for the settled form unless they say otherwise. H was searched throughout one sphere, of radius 3.5 Å about an O, so its forms lie at different places. At +1 it's a hydroxyl. At −1 it was searched as H⁻ on metal, and separately as a hydroxyl beside two electrons that metals trap within 4.2 Å of the H, and a level takes the lower of those in each method unless it says otherwise. That second search mostly began by drawing two metals together as the O between them made way, or by making room for a lone pair on any Sn, Sb or Ge. It had no learned potential, hops or settling, so how fast its form arises is unknown, and charge 0 wasn't started from it. A hop moves an O or H by over 1.5 Å to another site, or changes what an H is bonded to. It keeps any trapped electrons at every minimum and saddle on its way, and in r²SCAN has a barrier back of at least 0.15 eV. Its barrier is r²SCAN's highest saddle over the start, with no zero-point energy or correction for images. Where it has several, those within 0.1 eV of that one were tested too, and some lower ones, as where its prefactor is large. Its rate adds the waiting time over any of them that lengthens the wait by a quarter or more in some method. An untested one may still be the slowest. A rate is along that one way, and counts no time in any minimum but the start. A hop's end may fall further. A single hop may be undone, so these aren't the activation energies of diffusion. Climbing-image nudged elastic bands (NEBs) ran towards the likeliest neighbouring minima. A saddle was sought at each hump, and any that converged was relaxed down both sides, until saddles, or NEBs with no hump, joined the two ends, or a few rounds had run. The lowest hops found are given, with each sort of end in turn. Rates are from harmonic transition-state theory with quantum modes and no thermal expansion, times Skodje and Truhlar's tunnelling factor for a parabolic barrier. A prefactor is one saddle's rate divided by exp(−barrier/kT), so it includes the zero-point energy, which the barrier leaves out. Every method's rate has r²SCAN's prefactor, in which any other mode within 15 cm⁻¹ of zero counts as 15. The modes are the whole cell's, at the lower cutoff. Structures and charges are r²SCAN's. A metal counts as bonded to O and to H within 2.65 and 2.45 Å for In, 2.35 and 2.2 Å for Al and 2.5 and 2.25 Å for Zn. A bond to O is broken or made if it passes that by 0.15 Å on both sides. Coordinates are in Å from the O, the vacant site, the H or the middle of two H.", "film's_making": "The film is modelled by 6 cubic and periodic cells of 154 atoms, with no surface and no hydrogen of their own. They're fully oxidised (In at +3, Al at +3, Zn at +2), so no cation dopes them, and they have no carriers. A learned potential cooled each from a melt, at 30 K/ps from 1,900 to 700 K, at no pressure. Its cations began mixed at random, and cells so small can't show whether they would separate. r²SCAN relaxed the cells to zero pressure, though a cube keeps a shear stress, mostly of 1 to 2 GPa, and aged them: it put a vacancy (neutral, and +2) or a proton at each O, or a hydride beside each metal atom, relaxed, undid that and relaxed again, and kept forms that were over 0.04 eV lower with no O–O or metal–metal bond. A wider search can still find lower ones. A sputtered or ALD film isn't made so, and its structure may differ.", "known_errors": "A random sample of defects was repeated, across some tens of amorphous oxides of In or Sn with various other cations. At the same structures, 55 r²SCAN barriers differed in VASP by 0.04 eV (root mean square; 5% of their mean). Against the RPA at the same structures, 227 barriers differed by 14% of their mean in r²SCAN, 8% in HSE06, 7% in DD-PBE0 and 18% in HISS (root mean squares). On average r²SCAN's were 7% lower, and HISS's 7% higher. The following tests are of the same methods in amorphous In–Ga–Zn oxides, and not in this film. At 34 sites r²SCAN's search was repeated with twice the effort and another seed. Of their 50 lowest barriers, 37 stayed within 0.05 eV. The rest moved by a median of 24%, and three several-fold, mostly as the defect began in another form. At the full cutoff and with opposite finite differences, 12 hops' r²SCAN prefactors moved by 0.08 of a decade (root mean square; 20%), but the harmonic approximation itself wasn't tested. Converged again in cells eight times as large, in r²SCAN at the lower cutoff, 61 barriers moved by 0.10 eV (root mean square; 12% of their mean), and most where the defect rearranges the film widely. Nine more had saddles whose filled level lay over r²SCAN's conduction edge or within 0.3 eV of it, and at least four of those ionised. Even with their electrons kept at the defect, the nine fell by 25% on average (17% in HSE06 at those structures), and two by over 75%. ", "lab_check": "Nothing that this method gives for defects in this film has been checked against measurements. Against six measured amorphous oxides with Sn or Mg, HSE06's gaps were on average 31% too narrow, and HISS's and DD-PBE0's 12 and 15% off (root mean squares). What follows is of the same method in oxides of In, Ga and Zn alone. We found no measurement of single hops in a film, or of H⁻'s, so only H⁺'s long-range diffusion was tested. For H⁺ in crystalline In₂O₃, HSE06's diffusivity at 450 °C was 6 times the measured one, within our bar of 30 times, but its activation energy was 44% (0.21 eV) too high, which misses our bar of 25%. In amorphous InGaZnO₄, HSE06's diffusivity (a geometric mean of eight cells) was off from four measured ones by a factor of 12 (from the logarithms' root mean square), within the bar of 30, being about 12 times too low at 100 °C and 19 times too high at 400. Its activation energy was 54% (0.44 eV) over the slope through those four, which misses the bar of 25%, and the other methods' were 46 to 68% over. The search was widened after the first comparison, in which HSE06 had a factor of 14 and 61%. The four are from one study, by way of a later paper's figure, of films rich in H whose ratio we took to be 1:1:1, and don't lie on one line: deuterium's slope up to 200 °C is 0.89 eV, and H's from 300 °C is 1.29. In crystalline ZnO, where we set no bar as measured slopes disagree, HSE06's diffusivity at 300 °C was about 85 times two measured ones, which traps may lower. Models of films' anneals and transistors' drift that were built on like calculations have missed their tests against measurements.", "cell": {"atoms": "In33 Al11 Zn22 O88", "side_Å": 12.48, "film's_density_g/cm³": 5.88}, "site": "cell 1, site 124, an O that was chosen at random, apart from its cell's others", "charges": [{"charge": "+1", "start": {"hydrogen_is": "a hydroxyl", "hydrogen": [{"nearest_O_Å": 1.019, "next_O_Å": 1.57, "between_those_O_Å": 2.58, "nearest_O's_metals": "Zn at 2.09 Å (5 O), In at 2.19 Å (5 O), In at 2.23 Å (6 O)", "Bader_charge_e": 0.61}]}, "search": "37 relaxations at neighbouring places, 49 NEBs and 64 saddles", "hops": [{"hop": "the proton moves to another O", "saddles_on_the_way": 2, "H_moves_Å": [3.21], "film's_change": {"furthest_move": "Al by 0.96 Å", "move_over_0.5_Å": "1 Al and 1 O", "bonds_broken": "1 In–O, 1 Al–O and 1 Zn–O", "bonds_made": "1 Al–O"}, "saddle": {"its_unstable_mode_moves_most": "H", "hydrogen": [{"nearest_O_Å": 1.228, "next_O_Å": 1.24, "between_those_O_Å": 2.45, "nearest_O's_metals": "In at 2.10 Å (4 O), In at 2.25 Å (6 O), Zn at 2.48 Å (5 O)", "Bader_charge_e": 0.6}], "atoms_within_3.5_Å_of_the_moving_H_xyz": "H 0.00 0.00 0.00; O -0.19 0.30 1.18; O 0.42 -0.19 -1.15; Zn 1.61 1.22 -0.27; In -0.86 -1.66 1.56; O -2.02 1.05 -1.11; O 0.92 -2.45 0.70; Al -1.46 2.29 0.01; O 0.26 2.72 -0.07; In 0.83 -2.27 -1.44; In -0.80 0.61 -2.79; O -2.20 -2.08 0.07; In 1.14 1.19 2.76; O 2.83 0.95 1.42", "imaginary_wavenumber_cm⁻¹": 1001}, "end": {"hydrogen_is": "a hydroxyl", "hydrogen": [{"nearest_O_Å": 0.99, "next_O_Å": 1.82, "between_those_O_Å": 2.78, "nearest_O's_metals": "In at 2.16 Å (5 O), In at 2.27 Å (6 O)", "Bader_charge_e": 0.59}]}, "end_over_the_start_eV": {"r²SCAN": 0.68, "HSE06": 0.65, "DD-PBE0": 0.64, "HISS": 0.6, "HSE06, relaxed": 0.65}, "barrier_eV": {"r²SCAN": 0.9, "HSE06": 0.91, "DD-PBE0": 0.92, "HISS": 0.95, "HSE06, relaxed": 0.9}, "barrier's_range_across_methods": {"eV": 0.05, "percent_of_their_mean": 5}, "zero-point_change_eV": -0.12, "other_saddles_that_slow_it": [{"over_r²SCAN's_highest_eV": {"r²SCAN": -0.1, "HSE06": -0.11, "DD-PBE0": -0.12, "HISS": -0.21}, "imaginary_wavenumber_cm⁻¹": 439, "zero-point_change_eV": -0.01, "prefactor_THz": {"100 °C": 24.0, "250 °C": 27.0, "400 °C": 30.0}}], "rates": {"100 °C": {"prefactor_THz": 1400.0, "log10_of_the_rate_per_second": {"r²SCAN": 2.5, "HSE06": 2.3, "DD-PBE0": 2.4, "HISS": 2.3, "HSE06, relaxed": 2.5}, "range_in_decades": 0.2, "H's_rate_over_D's": 2.1}, "250 °C": {"prefactor_THz": 450.0, "log10_of_the_rate_per_second": {"r²SCAN": 5.6, "HSE06": 5.5, "DD-PBE0": 5.5, "HISS": 5.5, "HSE06, relaxed": 5.5}, "range_in_decades": 0.1, "H's_rate_over_D's": 1.8}, "400 °C": {"prefactor_THz": 260.0, "log10_of_the_rate_per_second": {"r²SCAN": 7.3, "HSE06": 7.2, "DD-PBE0": 7.2, "HISS": 7.2, "HSE06, relaxed": 7.3}, "range_in_decades": 0.1, "H's_rate_over_D's": 1.6}}, "notes": ["Its rates, and H's over D's (in r²SCAN), count the other saddle given too, while the barrier and the prefactor beside them are those of r²SCAN's highest alone. A height over it is from single points at both saddles, as the search left them, with spin tested only at a narrow gap. Relaxed HSE06 takes HSE06's."]}, {"hop": "the proton moves to another O", "saddles_on_the_way": 2, "H_moves_Å": [3.66], "film's_change": {"furthest_move": "Zn by 0.69 Å", "move_over_0.5_Å": "1 Zn", "bonds_broken": "2 Zn–O", "bonds_made": "1 Zn–O"}, "saddle": {"its_unstable_mode_moves_most": "H", "hydrogen": [{"nearest_O_Å": 1.222, "next_O_Å": 1.25, "between_those_O_Å": 2.42, "nearest_O's_metals": "Zn at 2.00 Å (4 O), In at 2.18 Å (5 O), In at 2.27 Å (6 O)", "Bader_charge_e": 0.59}], "atoms_within_3.5_Å_of_the_moving_H_xyz": "H 0.00 0.00 0.00; O -0.02 0.67 -1.02; O 0.10 -1.05 0.68; In 0.34 -1.44 -1.48; Zn 1.05 2.14 -0.20; In -1.68 -0.52 1.70; O -1.06 1.52 1.62; O 2.39 -1.33 -1.19; O -2.96 -1.06 0.23; Al -1.72 2.68 0.42; O 2.20 1.90 1.51; In -1.33 1.53 -2.66; O -2.54 2.00 -0.97", "imaginary_wavenumber_cm⁻¹": 1164}, "end": {"hydrogen_is": "a hydroxyl", "hydrogen": [{"nearest_O_Å": 0.968, "next_O_Å": 2.76, "between_those_O_Å": 2.95, "nearest_O's_metals": "Zn at 2.16 Å (5 O), In at 2.19 Å (5 O), In at 2.29 Å (5 O)", "Bader_charge_e": 0.56}]}, "end_over_the_start_eV": {"r²SCAN": 0.28, "HSE06": 0.26, "DD-PBE0": 0.25, "HISS": 0.2, "HSE06, relaxed": 0.26}, "barrier_eV": {"r²SCAN": 1.09, "HSE06": 1.04, "DD-PBE0": 1.04, "HISS": 1.05, "HSE06, relaxed": 1.04}, "barrier's_range_across_methods": {"eV": 0.05, "percent_of_their_mean": 4}, "zero-point_change_eV": -0.12, "rates": {"100 °C": {"prefactor_THz": 2300.0, "log10_of_the_rate_per_second": {"r²SCAN": 0.7, "HSE06": 1.3, "DD-PBE0": 1.2, "HISS": 1.2, "HSE06, relaxed": 1.3}, "range_in_decades": 0.6, "H's_rate_over_D's": 5.6}, "250 °C": {"prefactor_THz": 570.0, "log10_of_the_rate_per_second": {"r²SCAN": 4.3, "HSE06": 4.7, "DD-PBE0": 4.7, "HISS": 4.7, "HSE06, relaxed": 4.7}, "range_in_decades": 0.5, "H's_rate_over_D's": 2.9}, "400 °C": {"prefactor_THz": 310.0, "log10_of_the_rate_per_second": {"r²SCAN": 6.3, "HSE06": 6.7, "DD-PBE0": 6.7, "HISS": 6.6, "HSE06, relaxed": 6.7}, "range_in_decades": 0.4, "H's_rate_over_D's": 2.3}}}, {"hop": "the proton moves to another O", "saddles_on_the_way": 1, "at_the_highest": "H turns on its O", "H_moves_Å": [2.82], "film's_change": {"furthest_move": "In by 0.49 Å", "bonds_broken": "1 In–O", "bonds_made": "1 In–O"}, "saddle": {"its_unstable_mode_moves_most": "H", "hydrogen": [{"nearest_O_Å": 0.956, "next_O_Å": 2.33, "between_those_O_Å": 2.65, "nearest_O's_metals": "Al at 1.82 Å (6 O), In at 2.12 Å (6 O)", "Bader_charge_e": 0.51}], "atoms_within_3.5_Å_of_the_moving_H_xyz": "H 0.00 0.00 0.00; O 0.07 -0.94 0.16; Al -0.94 -1.73 -1.13; O -0.75 -0.05 -2.20; Zn -1.18 1.60 -1.26; In 0.58 2.06 1.02; O -1.68 1.71 0.67; In 1.68 -1.23 1.53; O 0.81 0.62 2.47; O 2.80 0.26 0.52; O -2.63 -0.97 -0.92; O -1.91 -0.89 2.37; In -3.08 0.03 0.91; O 2.02 1.52 -1.99; O 0.47 -2.69 -1.84; Al 3.15 0.42 -1.18; O -0.09 3.26 -0.91; O -1.49 -3.10 -0.03", "imaginary_wavenumber_cm⁻¹": 599}, "end": {"hydrogen_is": "a hydroxyl", "hydrogen": [{"nearest_O_Å": 0.969, "next_O_Å": 2.29, "between_those_O_Å": 2.75, "nearest_O's_metals": "Al at 1.87 Å (5 O), In at 2.22 Å (6 O), In at 2.59 Å (6 O)", "Bader_charge_e": 0.56}]}, "end_over_the_start_eV": {"r²SCAN": 0.6, "HSE06": 0.56, "DD-PBE0": 0.56, "HISS": 0.52, "HSE06, relaxed": 0.56}, "barrier_eV": {"r²SCAN": 1.11, "HSE06": 1.08, "DD-PBE0": 1.08, "HISS": 1.05, "HSE06, relaxed": 1.07}, "barrier's_range_across_methods": {"eV": 0.06, "percent_of_their_mean": 6}, "zero-point_change_eV": -0.03, "rates": {"100 °C": {"prefactor_THz": 370.0, "log10_of_the_rate_per_second": {"r²SCAN": -0.5, "HSE06": 0.1, "DD-PBE0": 0.0, "HISS": 0.4, "HSE06, relaxed": 0.1}, "range_in_decades": 0.8, "H's_rate_over_D's": 1.4}, "250 °C": {"prefactor_THz": 400.0, "log10_of_the_rate_per_second": {"r²SCAN": 3.9, "HSE06": 4.2, "DD-PBE0": 4.2, "HISS": 4.5, "HSE06, relaxed": 4.3}, "range_in_decades": 0.6, "H's_rate_over_D's": 1.3}, "400 °C": {"prefactor_THz": 440.0, "log10_of_the_rate_per_second": {"r²SCAN": 6.3, "HSE06": 6.6, "DD-PBE0": 6.6, "HISS": 6.8, "HSE06, relaxed": 6.6}, "range_in_decades": 0.5, "H's_rate_over_D's": 1.2}}}], "notes": ["It also shifts to and from a neighbouring place, over less than 0.2 eV and with too low a barrier back to count as a hop."]}, {"charge": "−1", "start": {"hydrogen_is": "H on metal", "hydrogen": [{"nearest_O_Å": 2.282, "its_metals": "In at 1.79 Å (5 O), Zn at 1.86 Å (4 O)", "Bader_charge_e": -0.44}]}, "search": "22 relaxations at neighbouring places, 18 NEBs and 22 saddles", "ionising": "It can give electrons to the conduction band, as it becomes a hydroxyl. In r²SCAN the lowest such way found has its top 1.10 eV over the start. That is only an upper bound, and has no rate, since the band lies well over its true edge at this k-point.", "hops": [{"hop": "H moves among the metals", "saddles_on_the_way": 2, "at_the_highest": "a rearrangement on the way", "H_moves_Å": [2.0], "film's_change": {"furthest_move": "O by 1.13 Å", "move_over_0.5_Å": "2 O and 1 In", "bonds_broken": "3 In–O", "bonds_made": "2 In–O"}, "saddle": {"its_unstable_mode_moves_most": "H", "hydrogen": [{"nearest_O_Å": 2.377, "its_metals": "Zn at 1.81 Å (3 O), In at 2.14 Å (6 O), In at 2.32 Å (5 O)", "Bader_charge_e": -0.5}], "atoms_within_3.5_Å_of_the_moving_H_xyz": "H 0.00 0.00 0.00; Zn 1.02 -0.75 1.29; In -1.37 1.26 1.05; In 1.47 1.40 -1.12; O -0.44 2.24 -0.65; O 0.04 -2.37 0.68; O 0.13 0.42 2.61; O 2.42 -0.45 -1.29; O 2.05 1.67 0.89; In -1.92 -2.19 -0.03; O -2.87 -0.46 0.61; O -1.77 -1.93 -2.11; Al 1.77 -1.48 -2.53", "imaginary_wavenumber_cm⁻¹": 101}, "end": {"hydrogen_is": "H on metal", "hydrogen": [{"nearest_O_Å": 2.412, "its_metals": "In at 1.86 Å (4 O), In at 2.03 Å (5 O)", "Bader_charge_e": -0.48}]}, "end_over_the_start_eV": {"r²SCAN": 0.06, "HSE06": 0.03, "DD-PBE0": 0.03, "HISS": 0.06, "HSE06, relaxed": 0.02}, "barrier_eV": {"r²SCAN": 0.39, "HSE06": 0.39, "DD-PBE0": 0.39, "HISS": 0.42, "HSE06, relaxed": 0.39}, "barrier's_range_across_methods": {"eV": 0.03, "percent_of_their_mean": 8}, "zero-point_change_eV": -0.03, "other_saddles_that_slow_it": [{"over_r²SCAN's_highest_eV": {"r²SCAN": 0.0, "HSE06": -0.02, "DD-PBE0": -0.02, "HISS": -0.03}, "imaginary_wavenumber_cm⁻¹": 196, "zero-point_change_eV": -0.04, "prefactor_THz": {"100 °C": 36.0, "250 °C": 31.0, "400 °C": 29.0}}], "rates": {"100 °C": {"prefactor_THz": 12.0, "log10_of_the_rate_per_second": {"r²SCAN": 7.6, "HSE06": 7.7, "DD-PBE0": 7.7, "HISS": 7.3, "HSE06, relaxed": 7.7}, "range_in_decades": 0.4, "H's_rate_over_D's": 1.3}, "250 °C": {"prefactor_THz": 11.0, "log10_of_the_rate_per_second": {"r²SCAN": 9.1, "HSE06": 9.2, "DD-PBE0": 9.1, "HISS": 8.9, "HSE06, relaxed": 9.2}, "range_in_decades": 0.3, "H's_rate_over_D's": 1.2}, "400 °C": {"prefactor_THz": 9.8, "log10_of_the_rate_per_second": {"r²SCAN": 9.9, "HSE06": 10.0, "DD-PBE0": 9.9, "HISS": 9.8, "HSE06, relaxed": 10.0}, "range_in_decades": 0.2, "H's_rate_over_D's": 1.2}}, "notes": ["Its rates, and H's over D's (in r²SCAN), count the other saddle given too, while the barrier and the prefactor beside them are those of r²SCAN's highest alone. A height over it is from single points at both saddles, as the search left them, with spin tested only at a narrow gap. Relaxed HSE06 takes HSE06's."]}, {"hop": "H moves among the metals", "saddles_on_the_way": 2, "H_moves_Å": [3.11], "film's_change": {"furthest_move": "O by 2.61 Å", "move_over_0.5_Å": "3 O, 2 In and 1 Zn", "bonds_broken": "4 In–O and 2 Zn–O", "bonds_made": "4 In–O, 3 Al–O and 2 Zn–O"}, "saddle": {"its_unstable_mode_moves_most": "H", "hydrogen": [{"nearest_O_Å": 2.43, "its_metals": "In at 1.77 Å (5 O), In at 2.44 Å (6 O)", "Bader_charge_e": -0.38}], "atoms_within_3.5_Å_of_the_moving_H_xyz": "H 0.00 0.00 0.00; In -1.44 -0.33 -0.97; O 0.18 0.85 -2.27; In 2.07 0.72 1.08; O -2.03 -0.76 1.15; O 2.37 -0.33 -0.72; O 1.15 -1.61 1.59; Zn 1.60 -2.19 -0.21; In -0.51 -0.76 2.62; O 0.67 1.08 2.67; Zn 0.72 2.58 -1.33; O 1.09 2.74 0.56; Zn -0.43 2.66 1.68; O -2.70 1.39 -1.37", "imaginary_wavenumber_cm⁻¹": 208}, "end": {"hydrogen_is": "H on metal", "hydrogen": [{"nearest_O_Å": 2.582, "its_metals": "Zn at 1.67 Å (3 O), In at 2.07 Å (5 O)", "Bader_charge_e": -0.47}]}, "end_over_the_start_eV": {"r²SCAN": 0.69, "HSE06": 0.63, "DD-PBE0": 0.66, "HISS": 0.77, "HSE06, relaxed": 0.63}, "barrier_eV": {"r²SCAN": 1.23, "HSE06": 1.12, "DD-PBE0": 1.11, "HISS": 1.11, "HSE06, relaxed": 1.11}, "barrier's_range_across_methods": {"eV": 0.12, "percent_of_their_mean": 10}, "zero-point_change_eV": 0.0, "rates": {"100 °C": {"prefactor_THz": 54.0, "log10_of_the_rate_per_second": {"r²SCAN": -2.8, "HSE06": -1.4, "DD-PBE0": -1.3, "HISS": -1.3, "HSE06, relaxed": -1.3}, "range_in_decades": 1.6, "H's_rate_over_D's": 1.4}, "250 °C": {"prefactor_THz": 58.0, "log10_of_the_rate_per_second": {"r²SCAN": 1.9, "HSE06": 3.0, "DD-PBE0": 3.1, "HISS": 3.1, "HSE06, relaxed": 3.0}, "range_in_decades": 1.1, "H's_rate_over_D's": 1.3}, "400 °C": {"prefactor_THz": 59.0, "log10_of_the_rate_per_second": {"r²SCAN": 4.6, "HSE06": 5.4, "DD-PBE0": 5.5, "HISS": 5.5, "HSE06, relaxed": 5.4}, "range_in_decades": 0.9, "H's_rate_over_D's": 1.3}}}]}], "note_on_the_runs": "A run of rough relaxations has up to four, with the time of all and the steps of the longest.", "run_times": ["rough r²SCAN relaxations of a search, in our DFT code, 18 runs (155 atoms): 183 to 1,103 s each on 4 vCPUs (AMD EPYC, AMD EPYC 9755, Intel Xeon).", "rough r²SCAN bands, with their saddles and descents, in our DFT code, 67 runs (155 atoms): 138 to 4,370 s each on 4 vCPUs (AMD EPYC, AMD EPYC 9755, Intel Xeon).", "r²SCAN saddle search and single point, in our DFT code, 6 runs (155 atoms): 218 to 465 s each on 8 vCPUs (AMD EPYC, AMD EPYC 9755, Intel Xeon).", "single points in HSE06, DD-PBE0, HISS, with the search for lower states, in our DFT code, 10 runs (155 atoms): 35 to 57 s each on one H100.", "HSE06 saddle search and single point, in our DFT code, 5 runs (155 atoms): 26 to 33 s each on one H100.", "r²SCAN relaxation and single point, in our DFT code, 5 runs (155 atoms): 127 to 210 s each on 8 vCPUs (AMD EPYC, AMD EPYC 9755).", "HSE06 relaxation and single point, in our DFT code, 5 runs (155 atoms): 20 to 23 s each on one H100.", "the whole cell's rough r²SCAN force constants, by finite differences, in our DFT code, 9 runs (155 atoms): 138 to 222 s each on one H100.", "single points in r²SCAN, HSE06, DD-PBE0, HISS, with the search for lower states, in our DFT code, 5 runs (155 atoms): 37 to 52 s each on one H100."]}